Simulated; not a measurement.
{"formula": "LiCu2Ge", "space_group": "Fm-3m", "property": "plasma frequency and Fermi velocity", "method": {"name": "r²SCAN", "program": "The DFT code and BoltzTraP2 26.3.1", "known_error": "In our tests on 28 metals, its plasma frequencies missed the measured ones by 13% in the median and were mostly too high, most of all in the magnets Fe and FeSn, at 1.7 and 2.6 times the measured."}, "notes": ["BoltzTraP2 interpolated the bands from 145 irreducible k-points. The sums over the Fermi surface are at 300 K, without spin–orbit coupling. The plasma frequency is Drude's, unscreened. All electrons are taken to have one mean free path λ, which isn't calculated. Correlations that make electrons heavier are left out."], "caution": "The crystal's structure or ground state is in some doubt; see the notes after the results.", "values": {"plasma_frequency_eV": 7.78, "rms_fermi_velocity_1e5_m_per_s": 11.3, "resistivity_times_mean_free_path_1e-16_ohm_m2": 9.3}, "structure": {"cell": {"a": 5.834}, "sites": [["Li", "4a", 0, 0, 0], ["Cu", "8c", 0.25, 0.25, 0.25], ["Ge", "4b", 0.5, 0.5, 0.5]], "relaxed_in": "r²SCAN", "starting_structure": "a measured one from the Crystallography Open Database"}, "ground_state": {"method": "r²SCAN", "program": "dft", "energy_above_hull_meV_per_atom": 16, "magnetic_order": "none"}, "notes_on_the_results": {"notes": ["On their own k-mesh, these sums have 0.23 states per eV and atom at the Fermi level.", "The remaining notes are on the crystal's structure and ground state.", "Learned potentials relaxed some other structures of this formula and put them higher, and DFT didn't calculate them, so one may still be lower."]}, "run_times": {"this_property": ["r²SCAN single point with band energies, 3 runs (4 atoms, 1,024 k-points): from 6 s (bands at 56 k-points) to 10 s (bands at 320 k-points) on 4 vCPUs (AMD EPYC), summing to 22 s.", "BoltzTraP2, band interpolation and Boltzmann transport, 2 runs (4 atoms, 3 bands): 7 s (56 irreducible k-points) and 7 s (145 irreducible k-points) on 4 vCPUs (Intel Xeon).", "Together these used 2.4 vCPU-minutes."]}}